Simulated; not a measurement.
{"formula": "C25H25BrO5", "space_group": "P1", "property": "band gap under pressure", "method": {"name": "r²SCAN+rVV10, from cells of slightly less and more volume with the shape and atoms relaxed, at 0 K", "program": "dft", "known_error": "In our tests of r²SCAN on nine mostly stiff crystals without moments, the gap's dE/d ln V was on average 1.0 eV from the measured one and its dE/dP 7 meV per GPa, though a soft crystal's error per GPa can be many times that."}, "notes": ["Its molecules, chains or layers are only weakly bound to one another, so the modulus, and any slope per GPa, is rough.", "The remaining notes are on the crystal's structure and ground state.", "In a crystal of molecules, the gap in r²SCAN+rVV10 was typically 35 to 45% narrower than by G₀W₀ in our tests."], "caution": "Some of these results are doubtful; see the notes after them.", "structure": {"cell": {"a": 6.301, "b": 9.679, "c": 9.964, "alpha": 69.32, "beta": 75.98, "gamma": 79.95}, "sites": [["C", "1a", 0, 0, 0], ["C", "1a", -0.0109, 0.7378, 0.8104], ["C", "1a", 0.0141, 0.5066, 0.7696], ["C", "1a", 0.0394, 0.8022, 0.2413], ["C", "1a", 0.0724, 0.9441, 0.8666], ["C", "1a", 0.1809, 0.6887, 0.8669], ["C", "1a", 0.2074, 0.0567, 0.7383], ["C", "1a", 0.2022, 0.4559, 0.8311], ["C", "1a", 0.2427, 0.8048, 0.907], ["C", "1a", 0.2551, 0.2697, 0.4269], ["C", "1a", 0.2889, 0.5473, 0.8799], ["C", "1a", 0.3224, 0.0297, 0.3742], ["C", "1a", 0.3545, 0.1093, 0.4733], ["C", "1a", 0.5942, 0.0913, 0.4855], ["C", "1a", 0.6275, 0.7136, 0.28], ["C", "1a", 0.6994, 0.8349, 0.1612], ["C", "1a", 0.7049, 0.1891, 0.8869], ["C", "1a", 0.7365, 0.4446, 0.1354], ["C", "1a", 0.7636, 0.638, 0.3785], ["C", "1a", 0.8455, 0.1404, 0.9784], ["C", "1a", 0.8611, 0.2277, 0.0722], ["C", "1a", 0.8975, 0.889, 0.8176], ["C", "1a", 0.9088, 0.8779, 0.1375], ["C", "1a", 0.9048, 0.6466, 0.7595], ["C", "1a", 0.9689, 0.6822, 0.3625], ["H", "1a", 0.0716, 0.6246, 0.4425], ["H", "1a", 0.0798, 0.2739, 0.4298], ["H", "1a", 0.1509, 0.0257, 0.0179], ["H", "1a", 0.1489, 0.0371, 0.3713], ["H", "1a", 0.1992, 0.8385, 0.226], ["H", "1a", 0.2786, 0.3285, 0.4966], ["H", "1a", 0.277, 0.3447, 0.8389], ["H", "1a", 0.3329, 0.3256, 0.3141], ["H", "1a", 0.3865, 0.9132, 0.4127], ["H", "1a", 0.4094, 0.081, 0.2627], ["H", "1a", 0.4359, 0.5113, 0.9264], ["H", "1a", 0.4672, 0.678, 0.2955], ["H", "1a", 0.6199, 0.1494, 0.5551], ["H", "1a", 0.5885, 0.8951, 0.0874], ["H", "1a", 0.6156, 0.539, 0.1048], ["H", "1a", 0.601, 0.2915, 0.8815], ["H", "1a", 0.65, 0.9735, 0.529], ["H", "1a", 0.6951, 0.1354, 0.3769], ["H", "1a", 0.6876, 0.1308, 0.8161], ["H", "1a", 0.7085, 0.3913, 0.2537], ["H", "1a", 0.7423, 0.8799, 0.896], ["H", "1a", 0.7566, 0.6825, 0.7141], ["H", "1a", 0.9023, 0.4792, 0.0966], ["H", "1a", 0.8622, 0.9629, 0.7124], ["H", "1a", 0.9518, 0.4333, 0.7307], ["O", "1a", 0.2237, 0.0261, 0.6162], ["O", "1a", 0.2947, 0.1522, 0.7509], ["O", "1a", 0.3985, 0.8002, 0.9609], ["O", "1a", 0.7084, 0.3444, 0.0645], ["O", "1a", 0.9995, 0.198, 0.1468], ["Br", "1a", 0.6587, 0.4722, 0.5393]], "relaxed_in": "r²SCAN+rVV10", "starting_structure": "a measured one from the Crystallography Open Database"}, "values": {"gap_slope_with_pressure_meV_per_GPa": -72.3, "gap_slope_with_log_volume_eV": 0.66, "least_direct_gap_slope_with_log_volume_eV": 0.64, "hydrostatic_bulk_modulus_GPa": 9.1}, "ground_state": {"method": "r²SCAN+rVV10", "program": "dft", "energy_above_hull_meV_per_atom": 193, "band_gap_eV": 3.36, "magnetic_order": "none"}, "notes_on_the_results": {"notes": ["With 2% less and more volume (steps of 0.02 in ln V), and the shape and atoms relaxed, the pressure changes by +0.19 and −0.17 GPa, which is a bulk modulus of 9.1 GPa. Each 1% of volume changes a by 0.54%, b by 0.12% and c by 0.12%, and the angles too.", "The r²SCAN+rVV10 gap changes by −13 meV when squeezed and by +13 meV when stretched, so dE/d ln V is 0.66 eV and dE/dP is −72.3 meV per GPa.", "The least direct gap changes by −13 meV when squeezed and by +13 meV when stretched, so its dE/d ln V is 0.64 eV and its dE/dP is −69.8 meV per GPa.", "A slope of under 1 eV in the volume is within the method's error, so even its sign is unsure.", "The remaining notes are on the crystal's structure and ground state.", "Its volume ends 5% smaller than in the measured structure from which it began. The calculation leaves out thermal and zero-point expansion."]}, "run_times": {"this_property": ["r²SCAN+rVV10 relaxation in a fixed cell, 11 runs (56 atoms, 72 k-points): from 45 s (6 steps) to 4.3 min (10 steps) on 16 vCPUs, summing to 25 min.", "r²SCAN+rVV10 single point with band energies, 3 runs (56 atoms, 24 k-points, bands at 81 k-points): 19 to 73 s each on 16 vCPUs, summing to 2.7 min.", "Together these used 7.3 vCPU-hours."]}}